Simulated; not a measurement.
{"material": "amorphous Zn₇₅Sn₂₀In₅ oxide", "nominal_atomic_percent": {"In": 2.25, "O": 55.06, "Sn": 8.99, "Zn": 33.71}, "how_its_cells_were_made": "The learned potential PET-MAD-S 1.6 cooled 6 melts of about 99 atoms (starting temperature 3200 to 3600 K) at 71 to 230 K/ps, with its pressure corrected to DFT's, to 45% of their starting temperature, and then to 300 K in a few ps. VASP, in r²SCAN+rVV10 without spin, then relaxed each glass's atoms and volume at 0 K. Springs kept the hot anions from pairing. So fast a quench leaves more disorder than a real glass has, and the composition may really crystallise or unmix.", "cell": "Number 5 of 6. One cell's values scatter about the glass's.", "atoms_in_the_cell": {"In": 2, "O": 54, "Sn": 9, "Zn": 33}, "structure": {"method": "A learned potential's quench, last relaxed in r²SCAN+rVV10 by our DFT code.", "cubic_cell_side_angstrom": 10.576, "positions_angstrom": {"In": [[9.49, 2.5, 4.33], [5.67, 8.28, 6.2]], "O": [[3.84, 1.03, 7.23], [0.46, 3.69, 8.14], [7.33, 8.98, 9.69], [6.96, 6.18, 10.22], [4.31, 5.1, 0.55], [1.91, 8.69, 9.33], [9.2, 5.87, 2.42], [3.35, 4.7, 3.16], [7.01, 3.3, 0.35], [4.2, 7.49, 2.49], [7.66, 9.08, 6.67], [2.54, 9.53, 6.31], [10.26, 1.02, 3.04], [3.23, 0.19, 10.37], [2.83, 4.25, 6.07], [2.01, 2.33, 2.47], [6.79, 7.87, 1.93], [6.06, 10.28, 1.54], [6.06, 7.55, 4.34], [6.31, 5.19, 2.42], [4.63, 7.87, 10.35], [0.26, 9.11, 4.96], [9.44, 1.04, 5.88], [3.11, 5.78, 8.37], [0.42, 0.96, 10.57], [2.32, 3.31, 10.49], [5.9, 0.89, 9.53], [8.83, 6.57, 5.14], [5.75, 10.17, 4.91], [7.74, 2.81, 3.11], [3.55, 9.98, 3.64], [4.73, 2.11, 1.82], [1.72, 6.47, 0.89], [5.23, 9.24, 7.98], [1.91, 1.27, 5.02], [8.64, 0.96, 8.84], [1.22, 0.78, 8.01], [1.3, 9.39, 2.15], [0.49, 3.9, 4.37], [6.79, 1.25, 6.83], [0.79, 6.75, 6.76], [9.51, 8.59, 0.95], [10.21, 9.25, 7.59], [6.12, 6.42, 7.33], [4.42, 2.34, 4.63], [8.06, 3.56, 5.6], [8.23, 9.4, 3.58], [10.03, 6.53, 9.62], [5.62, 4.85, 5.25], [1.4, 6.81, 3.86], [8.27, 3.82, 8.52], [5.1, 3.88, 8.25], [3.79, 7.01, 5.73], [9.66, 3.55, 0.71]], "Sn": [[1.9, 7.81, 5.48], [4.42, 5.29, 6.83], [3.92, 0.52, 5.34], [0.64, 0.08, 6.25], [2.49, 3.26, 4.32], [5.4, 9.13, 3.12], [5.53, 6.59, 1.09], [7.06, 10.35, 8.23], [8.06, 4.28, 1.81]], "Zn": [[3.63, 4.24, 9.5], [2.27, 7.72, 2.35], [3.15, 1.78, 0.87], [6.65, 4.5, 9.29], [9.34, 8.16, 6.14], [7.8, 9.41, 1.27], [1.53, 9.88, 0.31], [7.45, 5.4, 5.9], [4.92, 9.86, 10.43], [2.86, 7.09, 9.88], [0.19, 2.13, 1.53], [10.41, 6.82, 1.09], [10.37, 5.71, 4.18], [5.29, 1.99, 7.93], [7.78, 10.46, 5.2], [8.41, 2.4, 7.16], [8.58, 2.45, 10.01], [8.48, 7.52, 10.08], [1.21, 2.31, 9.2], [2.41, 4.72, 1.37], [9.84, 4.73, 9.13], [10.25, 10.53, 9.07], [5.97, 7.58, 8.93], [2.97, 10.23, 8.36], [1.44, 4.96, 7.2], [7.93, 7.37, 3.52], [10.05, 9.6, 2.93], [4.6, 6.12, 4.0], [0.51, 7.71, 8.46], [1.81, 0.43, 3.12], [6.3, 3.05, 4.64], [6.17, 1.57, 0.78], [4.9, 3.88, 2.16]]}}, "density": {"method": "The volume that VASP's r²SCAN+rVV10 gave after the learned potential's quench.", "known_error": "It was 4% from the measured density (root mean square) in 45 oxide glasses and dense films.", "g_per_cm3": 6.06}, "thermal_conductivity": {"method": "Calculated by the harmonic theory of Allen and Feldman, in r²SCAN+rVV10 without spin, by our plane-wave PAW DFT code. That relaxed the cell's atoms again at its volume, to 0.003 eV/Å, and found its force constants by perturbation theory, at 500 eV and Γ. They were interpolated to 4×4×4 wavevectors, with the long-ranged forces of the Born charges. A mode's diffusivity sums its couplings to the others by the heat flux, and we gave that sum's delta function a Gaussian's standard deviation of 0.99 meV, which is four spacings of the lower half of the modes. The modes have Bose–Einstein statistics, and the structure is frozen at every temperature. Anharmonicity, the long free paths of sound waves, any electrons' heat and a film's interfaces are left out.", "known_error": "It usually reads low, and it failed its check on films. For about 55 bulk oxide glasses at room temperature, it gave a median 0.8 of the measured value, and 0.65 to 1.1 for eight in ten. About a quarter of those were measured as diffusivities, which we multiplied by our own heat capacities. For 19 oxide and nitride films the median was 0.8 too, but that range was 0.5 to 1.6, and it predicted the changes between one laboratory's films no better than assuming none. In–Zn and In–Ga–Zn oxides read 0.45 to 0.75, and no oxide of Hf or Zr could be checked. Other temperatures are nearly unchecked, and the cold values can be much lower still, as Si₃N₄'s was at 100 K.", "at_300_k_w_per_m_k": 0.813, "along_x_y_and_z_at_300_k_w_per_m_k": [0.823, 0.817, 0.8], "by_temperature_w_per_m_k": {"100 K": 0.468, "150 K": 0.608, "200 K": 0.704, "250 K": 0.769, "300 K": 0.813, "400 K": 0.867, "500 K": 0.895, "600 K": 0.912}}, "dielectric_response": {"method": "Perturbation theory in r²SCAN+rVV10 by our DFT code, on a shifted 2×2×2 mesh, with the ions' part from the harmonic modes at Γ. One soft mode can dominate that part in a cell.", "known_error": "These weren't themselves checked against measurements. In 356 oxide cells both constants were a median 2% above those of a method in VASP, whose static constant erred by about 25% against measured oxides. That one was 1.6 to 1.8 times too high for five of nine films with much La or Zr, and only 0.4 to 0.6 of the four highest measured constants, those of Nb₂O₅, SrTa₂O₆, LaLuO₃ and a bismuth borate.", "electronic_dielectric_constant": 4.42, "static_dielectric_constant": 13.7, "mean_born_charges_e": {"In": 3.13, "O": -2.08, "Sn": 3.94, "Zn": 2.14}}, "notes_on_the_results": {"remarks": ["1 of the 6 melts showed Bragg peaks at first, and ended amorphous only when cooled again, faster."]}, "run_times": ["r²SCAN+rVV10 relaxation, perturbation theory with a field and Allen–Feldman sums in our DFT code (98 atoms): 695 s on 16 vCPUs (AMD EPYC)."]}